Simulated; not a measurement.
{"defect": "a vacancy of Se", "passivant": "NH", "place": "1.6 Å into the monolayer WSe₂ from interface 1, monolayer WSe₂ under amorphous HfO₂", "stack": "amorphous HfO₂ on monolayer WSe₂", "series": ["the passivants of one Se vacancy (at Se7, a vacancy of Se) in a stack of amorphous HfO₂ on monolayer WSe₂, by the passivant"], "model": "The clean cell has 210 atoms and is 13.2 × 11.4 Å in the plane. It repeats 6 Å of monolayer WSe₂ and 14 Å of amorphous HfO₂, with no vacuum. The periodic stack alternates unstrained monolayer WSe₂ with amorphous HfO₂, whose outermost O atoms are 12 Å apart, across van der Waals gaps. Two Se atoms have weak bonds, of 3.2 and 3.3 Å, to exposed Hf. The oxide's faces have 2.7 hydroxyl groups per nm². The oxide was melted and quenched alone, between flat walls, on the learned potential NEP89, and then annealed on the learned potential PET-MAD, while a restraint kept the film from polarising along the normal. This one was chosen from 8 that r²SCAN+rVV10 relaxed, by their energies, gaps, built-in fields and odd coordinations. r²SCAN+rVV10 aged it by keeping whichever of 126 local disturbances lowered it, and relaxed its atoms and its period. It is one model of many possible local structures.", "method": "Plane-wave PAW DFT in our DFT code, with waves that fade out about a cutoff of 510 eV and end at 561, the one k-point (¼, ¼, ¼) and 0.01 eV of Gaussian smearing. The meta-GGA r²SCAN and the screened hybrid HSE06 each relaxed all the atoms, at a fixed lattice. In this stack r²SCAN has rVV10 and HSE06 has D3(BJ), and the others have no dispersion. In the model that corrects for periodic images, the sheet has its bulk crystal's permittivities over one layer's spacing, and a further 0.6 Å of vacuum, with smoothed edges, parts it from the insulator on each side. That width was fitted to the far atoms' potentials in 58 charged states of such stacks with glasses, and in five with h-BN. The learned potential PET-MAD, which knows no charge, relaxed 48 starts of the bare defect and 82 with the passivant, and proposed their forms. Rough neutral single points, and then the relaxed states' orbitals, suggested which charges could be stable with the Fermi level between about -0.3 and 2.0 eV on HSE06's scale below. No charge past ±4 was tried, nor past ±2 in a cell that differs from the clean one only by an O atom or an added H. r²SCAN relaxed the likeliest forms, and any that were built by rule, with the charge +2, +1, 0, −1, −2, −3 or −4 when bare and +2, +1, 0, −1 or −2 with the passivant. In each charge that the bare defect or the passivated one held, it also relaxed any new form among the lowest two that another learned potential found from those forms and 32 or more distortions. For the bare and the passivated defect that search had two rounds, whose starts and forms are counted together, repeats included. The second had more and other distortions, and handed up to twice as many forms to r²SCAN. HSE06 relaxed the lowest of them, and further starts. Each charge's lowest state was then solved again with a free spin and a search for lower electronic states. A charge counts only if it stays at the defect, and its periodic images are removed by this study's own solution of Komsa and Pasquarello's model for layered dielectrics. The single points are only of the charges that HSE06 holds. So small a cell can't show a shallow level. A layer's band edges are calculated apart, in the same functional on a k-mesh, and lined up by the potential at its inner atoms. They are the bulk material's, and lack a thin layer's confinement, though a monolayer's are those of the lone sheet. A crystal's have r²SCAN's shift from spin–orbit coupling, which nothing else has, and a glass's lie in the tails of its bands. No energy has vibrations or temperature.", "known_errors": "Against 10 measured activation energies of H₂'s reaction with dangling bonds and of the H's loss, with zero-point terms, HSE06 was 0.35 eV off on average (16% of their size). That missed our marks, but beat predicting no change between like cases. The others' mean misses were: HISS 0.36 eV (17%), r²SCAN 0.39 eV (18%). At the Si and Ge of a channel, its barriers counted from H₂ in the gas were on average 0.33 eV too low (21%), and its energies to free an H atom 0.48 eV too high (18%). Some of the measured barriers count from H₂ dissolved in the oxide, which could move that first error by 0.1 eV (6%) either way. Those are all in Si, SiGe, SiC or SiO₂, and no other material's, passivant's or step's energy was checked. r²SCAN's anharmonic X–H stretches were on average 2.6% from 12 measured ones, some of them on free surfaces. That failed our check, as it did no better between like cases than predicting no change. Against 10 measured levels of dangling bonds at Si and SiC under SiO₂, HSE06 was 0.58 eV off on average (28% of the gap). That failed our check, as it did no better between like cases than predicting no change. On Si its +1/0 levels were on average 0.31 eV too low (28%), and its 0/−1 levels 0.13 eV too high (12%). On SiC those of a C adatom over a second-layer C, which may not be the measured centre, were 2.01 eV too high (62%). Against 46 measured levels of main-group defects in bulk crystals, placed in the middle of such stacks' channels, HSE06 gave a value for 43, and was 0.13 eV off on average (7% of the gap). That missed our marks, but beat predicting no change between like cases. Against 24 measured levels of transition metals placed likewise, HSE06 was 0.18 eV off on average (13% of the gap). That passed our check. Against 9 measured levels in insulators, which are less surely assigned, HSE06 gave a value for 7, and was 0.54 eV off on average (8% of the insulator's calculated gap), mostly too low. That missed our marks, but beat predicting no change between like cases. Against 36 measured valence offsets at insulators, HSE06 was 0.73 eV off on average (36% of their size), mostly too low. That missed our marks, but beat predicting no change between like cases. HSE06's isotropic hyperfine couplings were a median of 22% from 9 measured ones. That missed our marks, but beat predicting no change between like cases. A 4×4 k-mesh moved r²SCAN's formation energies of seven defects by up to 0.03 eV (about 1%) in a stack on Si that is 12 Å wide, and a Si vacancy's by 0.18 eV (about 5%) in one of 11 Å. The search for forms had one round unless the method says two, and it can miss a lower one, above all in a glass. After one round, a harder search put some charge over 0.1 eV lower in r²SCAN in 18 of 70 random defects, by 0.55 eV on average (19% of those formation energies) and up to 1.3. After two, a third round did so in 8 of 50 others, by 0.47 eV on average (23% of those formation energies) and up to 1.0. A state with fewer than two unpaired electrons had our DFT code's light search for lower electronic states, and its standard one lowered none of 180 such states. In 139 defects, VASP's r²SCAN levels on the same structures differed by 0.02 eV on average (0.8% of the first layer's HSE06 gap). In 73 cases drawn at random, a wider search from another seed found a passivated form over 0.1 eV lower in r²SCAN for 21, by up to 3.44 eV (74% of its binding energy). In 69 cases, VASP's r²SCAN binding energy on the same structures differed by 0.03 eV on average (0.5%).", "notes": ["In HSE06's charge +2 the group has come apart, as H212 has left it.", "In HSE06's charge +1 the group has come apart, as H212 has left it.", "In HSE06's charge −2 the group has come apart, as H212 has left it.", "With the passivant: At a level outside the gap of monolayer WSe₂, one of the two charges would in time give its carrier to those bands. It stays at the defect here, since this thin cell's gap is wider or its own atoms hold it."], "conventions": "Edges, levels and orbitals count from each functional's own valence edge of monolayer WSe₂, where that layer comes nearest to the bare defect. A built-in field makes that edge vary with depth, which moves any energy that changes the charge. A binding energy is what it takes to remove the passivant, and a reaction energy is negative where passivation gives energy off. An energy at an edge or at mid-gap has the Fermi level there in monolayer WSe₂, and each defect in its lowest held charge. Atoms keep their numbers in the clean stack, added ones follow those, and z runs across the layers. Each near atom is at its periodic image nearest the defect, so a bond may cross the cell's edge. An IAO charge is an atom's charge in our DFT code's intrinsic atomic orbitals.", "band_edges_eV": {"HSE06": {"monolayer WSe₂": {"valence": 0.0, "conduction": 1.75}, "amorphous HfO₂": {"valence": -2.36, "conduction": 3.2}}, "HISS": {"monolayer WSe₂": {"valence": 0.0, "conduction": 1.82}, "amorphous HfO₂": {"valence": -2.9, "conduction": 3.46}}, "TASK": {"monolayer WSe₂": {"valence": 0.0, "conduction": 1.49}, "amorphous HfO₂": {"valence": -1.86, "conduction": 3.45}}, "r²SCAN": {"monolayer WSe₂": {"valence": 0.0, "conduction": 1.41}, "amorphous HfO₂": {"valence": -1.8, "conduction": 2.61}}}, "binding_energy_eV": {"against a free NH radical": {"with both in charge 0": {"HSE06": 6.72, "HISS": 6.34, "r²SCAN": 6.59}, "with both in charge −1": {"HSE06": 5.92, "HISS": 5.34, "r²SCAN": 5.99}, "with both in charge −2": {"HSE06": 6.08, "HISS": 5.52, "r²SCAN": 6.24}, "at the valence edge": {"HSE06": 6.72, "HISS": 6.34, "r²SCAN": 6.59}, "at mid-gap": {"HSE06": 6.72, "HISS": 6.34, "r²SCAN": 6.59}, "at the conduction edge": {"HSE06": 6.08, "HISS": 5.52, "r²SCAN": 6.19}}}, "reaction_energy_at_mid-gap_eV": {"exchanging atoms with N₂ molecules and H₂ molecules": {"HSE06": -3.25, "HISS": -3.03, "r²SCAN": -3.13}, "from NH₃, giving off H₂": {"HSE06": -2.14, "HISS": -1.81, "r²SCAN": -2.13}}, "effect on the gap of monolayer WSe₂": {"bare, it has a deep level in the gap; with the passivant, it has a deep level in the gap": ["HSE06", "HISS", "r²SCAN"], "bare, it has a deep level in the gap; with the passivant, it is neutral across the gap": ["TASK"]}, "lowest_held_charges_as_the_Fermi_level_rises_through_that_gap": {"bare": {"HSE06": ["0", "−1", "−2"], "HISS": ["0", "−1", "−2"], "TASK": ["0", "−1"], "r²SCAN": ["0", "−1"]}, "passivated": {"HSE06": ["0", "−2"], "HISS": ["0", "−2"], "TASK": ["0"], "r²SCAN": ["0", "−2"]}}, "charge_transition_levels_eV": {"bare": {"0/−1": {"HSE06": 1.13, "HISS": 1.04, "TASK": 1.14, "r²SCAN": 0.98}, "−1/−2": {"HSE06": 1.66, "HISS": 1.73, "TASK": 1.68, "r²SCAN": 1.46}}, "passivated": {"+2/+1": {"HSE06": -0.19, "HISS": -0.27, "TASK": -0.17}, "+1/0": {"HSE06": -0.05, "HISS": -0.02, "TASK": -0.12, "r²SCAN": -0.21}, "0/−1, which are never the lowest together in HSE06": {"HSE06": 1.93, "HISS": 2.04, "TASK": 2.01, "r²SCAN": 1.58}, "0/−2": {"HSE06": 1.71, "HISS": 1.79, "TASK": 1.64, "r²SCAN": 1.4}, "−1/−2, which are never the lowest together in HSE06": {"HSE06": 1.5, "HISS": 1.55, "TASK": 1.28, "r²SCAN": 1.22}}}, "agreement_of_the_functionals": {"spread_of_the_binding_energy_at_mid-gap": "0.38 eV, or 6% of HSE06's binding energy", "all_give_the_reaction_with_the_elements_one_sign": true}, "bare_at_mid-gap_in_HSE06": [{"charge": "0", "net_spin_moment_mu_B": 0, "atoms": [{"atom": "W20", "bonds_angstrom": {"Se8": 2.473, "Se11": 2.5, "Se21": 2.517, "Se22": 2.524, "Se10": 2.531, "W17": 3.091, "W6": 3.106}, "iao_charge": 0.28, "iao_charge_in_the_clean_stack": 0.31}, {"atom": "W17", "bonds_angstrom": {"Se8": 2.486, "Se40": 2.505, "Se19": 2.519, "Se18": 2.525, "Se39": 2.53, "W20": 3.091, "W6": 3.11}, "iao_charge": 0.28, "iao_charge_in_the_clean_stack": 0.31}, {"atom": "W6", "bonds_angstrom": {"Se8": 2.495, "Se28": 2.496, "Se3": 2.514, "Se27": 2.528, "Se2": 2.529, "W20": 3.106, "W17": 3.11}, "iao_charge": 0.3, "iao_charge_in_the_clean_stack": 0.32}, {"atom": "Hf54", "bonds_angstrom": {"O114": 2.003, "O177": 2.056, "O191": 2.089, "O127": 2.101, "O164": 2.132, "O102": 2.242}, "iao_charge": 1.52, "iao_charge_in_the_clean_stack": 1.52}, {"atom": "O148", "bonds_angstrom": {"Hf75": 2.035, "Hf66": 2.076, "Hf92": 2.138}, "bond_angles_degrees": [100.7, 112.9, 142.6], "iao_charge": -0.77, "iao_charge_in_the_clean_stack": -0.78}, {"atom": "Hf65", "bonds_angstrom": {"O190": 1.917, "O144": 2.029, "O125": 2.07, "O187": 2.094, "O177": 2.146, "O183": 2.48}, "iao_charge": 1.55, "iao_charge_in_the_clean_stack": 1.55}, {"atom": "O178", "bonds_angstrom": {"Hf95": 2.133, "Hf62": 2.182, "Hf67": 2.186}, "bond_angles_degrees": [91.8, 99.7, 166.4], "iao_charge": -0.82, "iao_charge_in_the_clean_stack": -0.86}], "distances_across_the_defect_angstrom": {"W20–W17": 3.09, "W20–W6": 3.11, "W17–W6": 3.11}, "broken_bonds_angstrom": {"Hf54–O148": 2.9, "Hf65–O178": 2.98}, "largest_move_of_a_host_atom_angstrom": {"within 5 Å": 0.23, "beyond": 0.26}, "localised_orbitals": [{"eV": 1.41, "spin": "both", "filling": 0.0, "share_on_the_near_atoms": 0.72, "largest_shares": {"W17": 0.27, "W6": 0.16, "W20": 0.13}}, {"eV": 1.46, "spin": "both", "filling": 0.0, "share_on_the_near_atoms": 0.73, "largest_shares": {"W20": 0.24, "W6": 0.19, "W17": 0.1}}], "included_correction_for_periodic_images_eV": 0.0}], "passivated_in_HSE06": [{"charge": "+2", "net_spin_moment_mu_B": 0, "atoms": [{"atom": "N211", "bonds_angstrom": {"W6": 1.968, "W20": 1.985, "W17": 1.997}, "bond_angles_degrees": [101.4, 102.0, 102.1], "iao_charge": -0.64}, {"atom": "H212", "bonds_angstrom": {"O122": 0.962}, "iao_charge": 0.36}, {"atom": "Hf62", "bonds_angstrom": {"O112": 1.995, "O166": 2.0, "O183": 2.063, "O138": 2.068, "O199": 2.141, "O170": 2.816}, "iao_charge": 1.62, "iao_charge_in_the_clean_stack": 1.61}, {"atom": "O178", "bonds_angstrom": {"Hf67": 2.117, "Hf95": 2.16, "Hf65": 2.187}, "bond_angles_degrees": [92.7, 93.0, 135.5], "iao_charge": -0.82, "iao_charge_in_the_clean_stack": -0.86}, {"atom": "Hf65", "bonds_angstrom": {"O190": 1.98, "O144": 2.05, "O187": 2.092, "O125": 2.171, "O178": 2.187, "O177": 2.208}, "iao_charge": 1.56, "iao_charge_in_the_clean_stack": 1.55}, {"atom": "O183", "bonds_angstrom": {"Hf62": 2.063, "Hf66": 2.087, "Hf92": 2.111}, "bond_angles_degrees": [100.2, 109.2, 143.8], "iao_charge": -0.77, "iao_charge_in_the_clean_stack": -0.77}], "new_bonds_angstrom": {"W6–N211": 1.97, "W17–N211": 2.0, "W20–N211": 1.98, "Hf91–O163": 2.37, "O122–H212": 0.96}, "broken_bonds_angstrom": {"Hf62–O178": 3.08, "Hf65–O183": 2.84}, "largest_move_of_a_host_atom_angstrom": {"within 5 Å": 0.3, "beyond": 0.46}, "localised_orbitals": [{"eV": -0.15, "spin": "both", "filling": 0.0, "share_on_the_near_atoms": 0.41, "largest_shares": {"N211": 0.12, "W26": 0.06, "W6": 0.06, "W1": 0.06}}], "included_correction_for_periodic_images_eV": 0.21}, {"charge": "+1", "net_spin_moment_mu_B": 1, "atoms": [{"atom": "N211", "bonds_angstrom": {"W6": 1.997, "W20": 2.001, "W17": 2.013}, "bond_angles_degrees": [100.0, 100.3, 100.6], "iao_charge": -0.69}, {"atom": "H212", "bonds_angstrom": {"O122": 0.966}, "iao_charge": 0.36}, {"atom": "Hf62", "bonds_angstrom": {"O112": 1.995, "O166": 1.999, "O183": 2.06, "O138": 2.07, "O199": 2.143, "O170": 2.823}, "iao_charge": 1.61, "iao_charge_in_the_clean_stack": 1.61}, {"atom": "O178", "bonds_angstrom": {"Hf67": 2.123, "Hf95": 2.166, "Hf65": 2.19}, "bond_angles_degrees": [92.5, 92.8, 135.1], "iao_charge": -0.83, "iao_charge_in_the_clean_stack": -0.86}, {"atom": "Hf65", "bonds_angstrom": {"O190": 1.974, "O144": 2.053, "O187": 2.089, "O125": 2.165, "O178": 2.19, "O177": 2.211}, "iao_charge": 1.56, "iao_charge_in_the_clean_stack": 1.55}, {"atom": "O183", "bonds_angstrom": {"Hf62": 2.06, "Hf66": 2.086, "Hf92": 2.11}, "bond_angles_degrees": [100.2, 109.4, 143.8], "iao_charge": -0.76, "iao_charge_in_the_clean_stack": -0.77}], "new_bonds_angstrom": {"W6–N211": 2.0, "W17–N211": 2.01, "W20–N211": 2.0, "Hf91–O163": 2.36, "O122–H212": 0.97}, "broken_bonds_angstrom": {"Hf62–O178": 3.06, "Hf65–O183": 2.85}, "largest_move_of_a_host_atom_angstrom": {"within 5 Å": 0.29, "beyond": 0.45}, "hirshfeld_spins": {"N211": 0.23, "W26": 0.1, "W1": 0.09, "W35": 0.07}, "hyperfine_couplings_MHz": [{"atom": "N211", "isotope": "N-14", "isotropic": 27.1, "principal_values": [13.5, 13.6, 54.3]}, {"atom": "W26", "isotope": "W-183", "isotropic": -14.1, "principal_values": [-20.3, -12.9, -9.3]}, {"atom": "W1", "isotope": "W-183", "isotropic": -13.0, "principal_values": [-19.0, -11.4, -8.7]}, {"atom": "W35", "isotope": "W-183", "isotropic": -8.7, "principal_values": [-13.2, -7.4, -5.4]}], "localised_orbitals": [{"eV": 0.34, "spin": "down", "filling": 0.0, "share_on_the_near_atoms": 0.44, "largest_shares": {"N211": 0.16, "W26": 0.06, "W1": 0.06, "W6": 0.05}}], "included_correction_for_periodic_images_eV": 0.05}, {"charge": "0", "net_spin_moment_mu_B": 0, "atoms": [{"atom": "N211", "bonds_angstrom": {"H212": 1.01, "W20": 2.097, "W6": 2.103, "W17": 2.104}, "bond_angles_degrees": [97.3, 98.0, 98.1, 117.1, 120.7, 120.8], "iao_charge": -0.78}, {"atom": "H212", "bonds_angstrom": {"N211": 1.01}, "iao_charge": 0.29}, {"atom": "Hf54", "bonds_angstrom": {"O114": 2.003, "O177": 2.054, "O191": 2.09, "O127": 2.101, "O164": 2.13, "O102": 2.242}, "iao_charge": 1.52, "iao_charge_in_the_clean_stack": 1.52}, {"atom": "O148", "bonds_angstrom": {"Hf75": 2.034, "Hf66": 2.073, "Hf92": 2.135}, "bond_angles_degrees": [100.6, 112.9, 143.2], "iao_charge": -0.77, "iao_charge_in_the_clean_stack": -0.78}, {"atom": "Hf65", "bonds_angstrom": {"O190": 1.915, "O144": 2.03, "O125": 2.066, "O187": 2.093, "O177": 2.145, "O183": 2.488}, "iao_charge": 1.55, "iao_charge_in_the_clean_stack": 1.55}, {"atom": "O178", "bonds_angstrom": {"Hf95": 2.129, "Hf62": 2.173, "Hf67": 2.184}, "bond_angles_degrees": [91.9, 99.8, 166.8], "iao_charge": -0.82, "iao_charge_in_the_clean_stack": -0.86}], "new_bonds_angstrom": {"W6–N211": 2.1, "W17–N211": 2.1, "W20–N211": 2.1, "N211–H212": 1.01}, "broken_bonds_angstrom": {"Hf54–O148": 2.92, "Hf65–O178": 3.02}, "largest_move_of_a_host_atom_angstrom": {"within 5 Å": 0.26, "beyond": 0.28}, "included_correction_for_periodic_images_eV": 0.0, "near_atoms_angstrom": {"N211": [0.01, 0.01, -0.5], "H212": [-0.01, -0.01, 0.5], "W6": [-1.58, -0.91, -1.52], "W20": [0.01, 1.83, -1.54], "W17": [1.6, -0.89, -1.56], "Se10": [-1.6, 2.78, 0.17], "Se27": [-1.59, -2.8, 0.17], "Se2": [-3.22, -0.02, 0.19], "Se39": [1.62, -2.79, 0.12], "Se18": [3.23, 0.02, 0.15], "Se21": [1.66, 2.82, 0.09], "Se8": [-0.01, 0.02, -3.28], "O128": [-1.12, 0.34, 3.57], "Hf94": [0.81, 1.16, 3.52], "O150": [0.3, 2.81, 2.6], "W9": [-3.3, 1.88, -1.45], "W38": [0.0, -3.79, -1.53], "W32": [3.32, 1.9, -1.53], "O185": [0.88, -0.89, 4.28], "O114": [2.07, -0.6, -6.22], "O125": [3.6, -3.66, -6.15], "O102": [0.85, 0.52, -8.13], "Hf54": [3.04, 0.16, -7.81], "O164": [4.75, 1.03, -6.88], "O191": [2.91, 2.24, -7.92], "Hf95": [-3.47, -4.07, -7.02], "O187": [6.36, -1.43, -6.06], "O177": [4.36, -1.41, -7.81], "Hf65": [5.42, -3.07, -6.95], "O190": [6.17, -4.55, -5.98], "Hf92": [6.2, -0.06, -7.76], "O127": [2.47, -0.61, -9.68], "O178": [-5.25, -4.19, -8.17], "Hf67": [-5.98, 5.54, -7.0], "O144": [5.01, -3.75, -8.82], "O183": [-6.44, -1.87, -8.66], "O148": [5.27, -0.05, -9.68], "Hf75": [5.38, 1.76, 9.53], "Hf62": [-4.81, -2.71, -9.7], "Hf66": [5.11, -2.09, -10.04]}}, {"charge": "−1", "net_spin_moment_mu_B": 1, "atoms": [{"atom": "N211", "bonds_angstrom": {"H212": 1.035, "W20": 2.086, "W17": 2.086, "W6": 2.1}, "bond_angles_degrees": [96.0, 96.5, 96.5, 119.0, 119.5, 123.4], "iao_charge": -0.78}, {"atom": "H212", "bonds_angstrom": {"N211": 1.035}, "iao_charge": 0.23}, {"atom": "Hf54", "bonds_angstrom": {"O114": 2.0, "O177": 2.054, "O191": 2.088, "O127": 2.102, "O164": 2.125, "O102": 2.236}, "iao_charge": 1.51, "iao_charge_in_the_clean_stack": 1.52}, {"atom": "O148", "bonds_angstrom": {"Hf75": 2.031, "Hf66": 2.07, "Hf92": 2.131}, "bond_angles_degrees": [100.7, 113.0, 144.0], "iao_charge": -0.77, "iao_charge_in_the_clean_stack": -0.78}, {"atom": "Hf65", "bonds_angstrom": {"O190": 1.912, "O144": 2.031, "O125": 2.06, "O187": 2.091, "O177": 2.153, "O183": 2.474}, "iao_charge": 1.54, "iao_charge_in_the_clean_stack": 1.55}, {"atom": "O178", "bonds_angstrom": {"Hf95": 2.127, "Hf62": 2.167, "Hf67": 2.184}, "bond_angles_degrees": [91.9, 99.9, 167.1], "iao_charge": -0.82, "iao_charge_in_the_clean_stack": -0.86}], "new_bonds_angstrom": {"W6–N211": 2.1, "W17–N211": 2.09, "W20–N211": 2.09, "N211–H212": 1.04}, "broken_bonds_angstrom": {"Hf54–O148": 2.97, "Hf65–O178": 3.05}, "largest_move_of_a_host_atom_angstrom": {"within 5 Å": 0.26, "beyond": 0.35}, "hirshfeld_spins": {"Hf94": 0.2, "W17": 0.12, "W35": 0.08, "H212": 0.07}, "hyperfine_couplings_MHz": [{"atom": "Hf94", "isotope": "Hf-177", "isotropic": 184.5, "principal_values": [176.4, 177.5, 199.5]}, {"atom": "N211", "isotope": "N-14", "isotropic": 48.8, "principal_values": [47.9, 49.1, 49.3]}, {"atom": "H212", "isotope": "H-1", "isotropic": 30.6, "principal_values": [25.4, 26.2, 40.3]}, {"atom": "W17", "isotope": "W-183", "isotropic": -22.1, "principal_values": [-29.8, -21.6, -15.0]}], "localised_orbitals": [{"eV": 1.69, "spin": "up", "filling": 1.0, "share_on_the_near_atoms": 0.63, "largest_shares": {"H212": 0.15, "Hf94": 0.12, "W17": 0.06, "W35": 0.06}}], "included_correction_for_periodic_images_eV": 0.01}, {"charge": "−2", "net_spin_moment_mu_B": 0, "atoms": [{"atom": "N211", "bonds_angstrom": {"W20": 1.995, "W17": 1.998, "W6": 2.002}, "bond_angles_degrees": [99.1, 99.8, 100.2], "iao_charge": -0.71}, {"atom": "H212", "bonds_angstrom": {"Hf94": 1.86}, "iao_charge": -0.36}, {"atom": "Hf54", "bonds_angstrom": {"O114": 1.998, "O177": 2.055, "O191": 2.087, "O127": 2.097, "O164": 2.125, "O102": 2.234}, "iao_charge": 1.51, "iao_charge_in_the_clean_stack": 1.52}, {"atom": "O148", "bonds_angstrom": {"Hf75": 2.032, "Hf66": 2.071, "Hf92": 2.127}, "bond_angles_degrees": [100.8, 113.1, 144.2], "iao_charge": -0.77, "iao_charge_in_the_clean_stack": -0.78}, {"atom": "Hf65", "bonds_angstrom": {"O190": 1.91, "O144": 2.03, "O125": 2.058, "O187": 2.091, "O177": 2.154, "O183": 2.463}, "iao_charge": 1.54, "iao_charge_in_the_clean_stack": 1.55}, {"atom": "O178", "bonds_angstrom": {"Hf95": 2.127, "Hf62": 2.163, "Hf67": 2.184}, "bond_angles_degrees": [91.9, 99.8, 167.2], "iao_charge": -0.82, "iao_charge_in_the_clean_stack": -0.86}], "new_bonds_angstrom": {"W6–N211": 2.0, "W17–N211": 2.0, "W20–N211": 1.99, "Hf94–H212": 1.86}, "broken_bonds_angstrom": {"Hf54–O148": 2.99, "Hf65–O178": 3.05}, "largest_move_of_a_host_atom_angstrom": {"within 5 Å": 0.33, "beyond": 0.37}, "localised_orbitals": [{"eV": 0.45, "spin": "both", "filling": 1.0, "share_on_the_near_atoms": 0.47, "largest_shares": {"N211": 0.14, "W26": 0.06, "W1": 0.06, "W6": 0.06}}], "included_correction_for_periodic_images_eV": 0.14}], "hydrogen's_vibrations_in_r²SCAN": {"charge": "0", "stretches_with_only_that_bond's_atoms_moving_per_cm": [{"bond": "N211–H212", "length_angstrom": 1.016, "with_H": {"harmonic": 3460, "anharmonic_fundamental": 3287}, "with_D": {"harmonic": 2528, "anharmonic_fundamental": 2436}}]}, "higher_forms_with_the_passivant": {"charge +1": {"r²SCAN": [{"eV_higher": 0.96, "net_spin_moment_mu_B": 1, "new_bonds_angstrom": {"W6–N211": 2.0, "W17–N211": 2.02, "W20–N211": 2.01, "O128–H212": 0.98}}, {"eV_higher": 2.13, "net_spin_moment_mu_B": 1, "new_bonds_angstrom": {"Se2–H212": 1.78, "W6–N211": 2.07, "W6–H212": 1.79, "W17–N211": 1.99, "W20–N211": 1.98}}]}, "charge 0": {"HSE06": [{"eV_higher": 0.27, "net_spin_moment_mu_B": 0, "new_bonds_angstrom": {"W6–N211": 2.02, "W17–N211": 2.02, "W20–N211": 2.01, "Hf91–O163": 2.35, "O122–H212": 0.97}, "broken_bonds_angstrom": {"Hf62–O178": 3.05, "Hf65–O183": 2.85, "Hf80–O163": 2.83}}], "r²SCAN": [{"eV_higher": 0.3, "net_spin_moment_mu_B": 0, "new_bonds_angstrom": {"W6–N211": 2.02, "W17–N211": 2.03, "W20–N211": 2.02, "Hf91–O163": 2.4, "O122–H212": 0.97}, "broken_bonds_angstrom": {"Hf62–O178": 2.94}}, {"eV_higher": 1.25, "net_spin_moment_mu_B": 0, "new_bonds_angstrom": {"W6–N211": 2.03, "W17–N211": 2.03, "W20–N211": 2.02, "O128–H212": 0.98}}, {"eV_higher": 2.16, "net_spin_moment_mu_B": 0, "new_bonds_angstrom": {"Se2–H212": 1.78, "W6–N211": 2.06, "W6–H212": 1.79, "W17–N211": 2.02, "W20–N211": 2.01}}]}, "charge −1": {"r²SCAN": [{"eV_higher": 0.85, "net_spin_moment_mu_B": 1, "new_bonds_angstrom": {"W6–N211": 2.0, "W17–N211": 2.01, "W20–N211": 2.0, "Hf94–H212": 1.89}}]}, "charge −2": {"r²SCAN": [{"eV_higher": 0.5, "net_spin_moment_mu_B": 0, "new_bonds_angstrom": {"W6–N211": 2.1, "W17–N211": 2.07, "W20–N211": 2.08, "N211–H212": 1.07}, "broken_bonds_angstrom": {"Hf54–O148": 3.01, "Hf65–O178": 3.02}}]}}, "charges_tried_and_not_held_with_the_passivant": {"r²SCAN": {"+2": "a hole lay in the stack's own filled states, wholly or in part"}}, "run_times": ["r²SCAN relaxation in our DFT code, 15 runs (209 to 210 atoms): 117 to 1,542 s each on 16 vCPUs (AMD EPYC, Intel Xeon).", "search of the defect's forms with the learned potential PET-MAD, 4 runs (209 to 211 atoms): 199 to 410 s each on 16 vCPUs (AMD EPYC, Intel Xeon).", "r²SCAN single point with a search for lower states in our DFT code, 5 runs (209 to 210 atoms): 281 to 605 s each on 32 vCPUs (AMD EPYC, Intel Xeon).", "r²SCAN rough single points on the proposed forms in our DFT code, 8 runs (209 to 211 atoms): 92 to 523 s each on 16 vCPUs (AMD EPYC, Intel Xeon, Intel Xeon 6975P-C, Intel Xeon Platinum 8488C).", "relaxations with a learned potential, and not DFT, 16 runs (209 to 211 atoms): 3 to 12 s each on one shared H100.", "HSE06 relaxation in our DFT code (210 atoms): 37 s on one H200.", "HSE06 single point with a search for lower states in our DFT code, 2 runs (209 to 210 atoms): 66 to 169 s each on one H200.", "HSE06 relaxation in our DFT code, 11 runs (209 to 211 atoms): 24 to 199 s each on one H100.", "HSE06 relaxation in our DFT code (209 atoms): 843 s on 32 vCPUs (AMD EPYC).", "HSE06 single point with a search for lower states in our DFT code, 2 runs (209 atoms): 2,211 to 2,739 s each on 32 vCPUs (AMD EPYC, Intel Xeon).", "HISS single point with a search for lower states in our DFT code, 7 runs (209 to 211 atoms): 91 to 137 s each on one H100.", "HISS single point with a search for lower states in our DFT code, 2 runs (209 to 210 atoms): 122 to 331 s each on one H200.", "TASK single point with a search for lower states in our DFT code, 7 runs (209 to 211 atoms): 27 to 113 s each on one H100.", "TASK single point with a search for lower states in our DFT code, 2 runs (209 to 210 atoms): 364 to 777 s each on 32 vCPUs (AMD EPYC).", "r²SCAN relaxation in our DFT code, 23 runs (210 to 211 atoms): 15 to 41 s each on one H100.", "r²SCAN single point with a search for lower states in our DFT code, 4 runs (211 atoms): 23 to 36 s each on one H100.", "HSE06 single point with a search for lower states in our DFT code, 5 runs (211 atoms): 69 to 90 s each on one H100.", "r²SCAN displacements of hydrogen in our DFT code (211 atoms): 695 s on 16 vCPUs (Intel Xeon 6975P-C)."]}